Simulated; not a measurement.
{"material": "amorphous SiO₂/largely crystalline HfO₂ with an oxide layer of 75% Sc and 25% Ta", "family": "dipole layers between amorphous silica and largely crystalline hafnia", "design": {"dopant": "Ta", "codopant": "Sc", "share": 75}, "added_cations_1e14_per_cm2": {"Sc": 5.44, "Ta": 1.81}, "method": "Learned potentials made this structure. NEP89 quenched the two films, and PET-MAD relaxed them, and then, with every mass set to 25 u, melted the middle of the stack at 5000 K, held it at 3200 K for 4.5 ps, cooled it to 1400 K in 9 ps and then to 100 K, and relaxed it. r²SCAN at 500 eV (PAW, Γ point, dipole correction) then relaxed it for up to 12 steps, towards 0.12 eV/Å. Atoms tagged 0 stayed where the potentials put them, and those tagged 2 moved as one body. The undoped stacks' and crystalline oxides' values were calculated beforehand in the DFT code, with the same PAW files. A threshold shift is the vacuum step of a blank, which is the same stack with a layer of HfO₂, less this stack's.", "check_against_measurements": "This method missed its check: for six elements, differences between mean shifts were 0.32 V off, where 0.25 was allowed and predicting no change gives 0.44. That supports a large change's direction, and not its size. The other quantities are unchecked. Measured with Sc alone, in other stacks: −0.05 V for a whole film of its oxide, with fixed charge taken out (Adachi et al., ECS Transactions 11(4), 157, 2007).", "limits": "There is no silicon channel, gate metal or fixed charge, and the layer was put at the interface by hand. The potentials have no explicit long-range electrostatics. PET-MAD's energies favour large dipoles more than r²SCAN's do, so it probably exaggerates differences between layers. The slab's free faces can set its gap. The melt's height is fixed by an assumed volume for each oxide, which the added thickness mostly repeats.", "note": "This is one small glass. Its step scatters from glass to glass by 0.6 to 1.2 V, depending on the layer, so only the mean of many is a prediction. A state's shares are as the DFT code divides it among the atoms, and another division would give other shares.", "zero_of_the_shifts": "The blank only adds HfO₂ to HfO₂, which should shift nothing, yet its vacuum step lies 0.26 ± 0.05 V from that of the stack with no layer, for an unknown cause. So the zero of these shifts is unsure by about that much, and those from the blank were mostly more negative than the measured ones. This layer's mean shift is negative from the blank and positive from the stack with no layer, so the calculation doesn't show which way it moves a threshold.", "threshold_shift_of_all_cells_V": {"mean": -0.131, "standard_error": 0.081, "cells": 126, "mean_from_the_stack_with_no_layer": 0.129}, "r2SCAN": {"vacuum_step_hafnia_less_silica_eV": -0.815, "slab_gap_eV": 3.721, "highest_filled_state_shares": {"Si": 0.01, "O": 0.95, "Hf": 0.02, "Sc": 0.02, "Ta": 0.0}, "lowest_empty_state_shares": {"Si": 0.0, "O": 0.44, "Hf": 0.54, "Sc": 0.02, "Ta": 0.0}, "threshold_shift_V": -0.726, "largest_force_left_eV_per_angstrom": 0.106, "dopants": {"Sc": {"effective_coordination_number": 4.49, "oxygen_bond_angstrom": 2.04, "share_of_its_oxygens_on_Si": 0.19, "share_of_its_oxygens_on_Hf": 0.73}, "Ta": {"effective_coordination_number": 4.93, "oxygen_bond_angstrom": 1.949, "share_of_its_oxygens_on_Si": 0.1, "share_of_its_oxygens_on_Hf": 0.6}}, "Si_O_Si_bridges": 43, "oxygens_on_one_Si": 9, "O_O_bonds": 0}, "structure_from_the_learned_potentials": {"cell_angstrom": [10.5, 10.5, 30.0], "elements": "Si O Si O O O O Si Si Si O Si Si O O O O O Si O O O Si Si O O Si O O Si Si O Si O O O O O Si O O Si O O O O O Si Si O O O O Si Si O O O O O O Si Si O O O O Si O Si O O O Hf Hf O Hf Hf O Hf Hf O O O O O O O O O Hf Hf Hf O O O O O O O Hf Hf Hf Hf O O O O Hf O O O Hf O O Hf O O O O O Hf O O O O O Hf O O O O Hf O Hf Hf Hf Hf O O O O O Hf Sc O O O Sc O O O O O O Sc Sc Ta Ta O Sc O O Sc O O", "tags": "1111100100001101100111010101011000010011100001010010110000011100101110112221112112112111112221111212111212121111121222121121221211121111121112211111111111111111111111", "positions_angstrom": [[6.373, 7.042, 9.915], [0.137, 7.805, 13.5], [1.11, 3.524, 10.95], [3.658, 1.113, 12.618], [7.195, 0.522, 10.1], [4.228, 0.771, 6.362], [3.615, 0.023, 8.717], [10.482, 6.42, 10.551], [8.544, 1.323, 6.478], [1.654, 8.799, 6.982], [7.317, 7.693, 6.459], [6.32, 3.353, 6.514], [7.819, 6.193, 12.202], [7.992, 4.736, 12.934], [10.498, 6.438, 8.903], [6.5, 6.136, 11.245], [8.984, 6.588, 11.143], [3.289, 8.769, 6.813], [4.272, 9.977, 7.332], [6.801, 8.521, 10.409], [9.107, 0.903, 12.621], [0.798, 10.089, 12.234], [1.027, 1.058, 6.193], [5.133, 3.031, 9.176], [3.034, 5.487, 8.379], [4.544, 2.058, 10.216], [7.544, 6.204, 7.102], [0.896, 7.667, 11.014], [8.376, 9.32, 8.342], [3.746, 0.85, 11.082], [6.805, 3.799, 13.641], [3.107, 3.1, 7.488], [0.102, 6.146, 7.324], [7.594, 2.522, 5.929], [7.888, 10.376, 6.062], [7.717, 7.354, 13.333], [9.104, 5.886, 6.795], [1.35, 9.315, 8.524], [7.79, 0.712, 13.475], [9.817, 0.049, 10.191], [0.405, 4.972, 11.147], [2.081, 4.222, 8.023], [1.308, 1.248, 7.799], [0.946, 4.78, 7.016], [2.177, 1.953, 5.415], [0.135, 2.257, 11.218], [8.712, 1.345, 8.122], [6.352, 9.95, 11.002], [7.343, 9.203, 7.062], [6.665, 4.953, 6.522], [1.959, 4.753, 17.991], [1.139, 9.95, 5.935], [4.765, 10.096, 10.881], [3.951, 5.773, 9.703], [8.544, 0.18, 9.246], [5.803, 9.532, 7.454], [6.145, 2.661, 7.992], [0.892, 7.412, 6.674], [7.179, 6.339, 8.681], [2.621, 8.319, 12.977], [1.496, 3.545, 9.352], [10.325, 0.714, 11.604], [2.012, 0.276, 8.91], [4.918, 3.121, 5.677], [2.338, 3.317, 11.927], [10.025, 1.533, 5.833], [2.221, 0.779, 10.425], [1.122, 8.478, 12.433], [5.087, 4.549, 9.454], [3.613, 2.255, 6.188], [4.823, 7.109, 9.428], [7.745, 7.19, 15.926], [1.983, 9.634, 22.736], [8.989, 7.963, 23.866], [0.25, 5.526, 22.258], [7.295, 6.15, 20.358], [9.065, 2.65, 21.713], [8.342, 8.758, 17.174], [8.999, 4.536, 22.763], [0.202, 5.914, 18.045], [5.5, 7.1, 19.852], [7.24, 6.718, 23.994], [7.939, 10.199, 14.703], [6.897, 0.959, 21.401], [5.487, 1.57, 23.44], [2.01, 2.649, 19.618], [7.117, 5.025, 17.847], [1.261, 3.314, 15.935], [10.069, 8.813, 16.218], [1.854, 0.17, 15.362], [3.73, 0.235, 23.273], [7.231, 0.234, 23.285], [5.487, 7.971, 23.86], [4.626, 0.568, 16.212], [3.72, 3.567, 21.286], [4.473, 4.984, 16.975], [3.977, 8.516, 20.085], [3.742, 9.157, 24.576], [8.956, 7.172, 18.356], [8.99, 1.566, 23.456], [1.311, 9.579, 16.936], [6.544, 8.649, 14.506], [5.333, 1.731, 17.63], [3.75, 5.529, 22.256], [3.019, 8.54, 16.398], [1.989, 1.57, 23.438], [6.811, 8.663, 20.249], [1.978, 7.064, 22.059], [3.509, 3.954, 19.108], [3.998, 0.977, 21.399], [9.066, 1.962, 19.796], [7.237, 2.188, 17.471], [1.925, 2.663, 21.669], [5.5, 4.543, 22.753], [5.382, 2.936, 19.414], [0.229, 0.232, 23.283], [5.48, 7.063, 22.054], [3.739, 6.716, 23.997], [6.612, 4.465, 15.138], [0.235, 9.152, 24.585], [4.693, 9.372, 14.261], [3.544, 0.63, 14.54], [7.229, 9.156, 24.585], [0.281, 6.286, 20.284], [1.999, 4.54, 22.755], [0.24, 6.712, 24.003], [7.344, 3.578, 21.057], [7.255, 5.527, 22.256], [0.225, 3.655, 21.318], [1.362, 7.589, 18.219], [0.006, 8.941, 20.618], [5.488, 9.636, 22.724], [7.871, 3.436, 18.791], [0.042, 5.997, 16.121], [10.344, 0.284, 19.555], [8.744, 7.889, 20.192], [5.531, 2.615, 21.63], [1.986, 7.966, 23.865], [3.532, 2.723, 17.444], [9.741, 4.037, 18.26], [0.322, 1.112, 21.454], [8.992, 7.06, 22.058], [8.983, 9.63, 22.739], [1.792, 8.11, 20.062], [3.413, 7.625, 14.612], [6.546, 9.321, 16.508], [7.204, 2.199, 13.781], [5.314, 7.033, 15.087], [9.582, 7.089, 14.888], [8.782, 9.694, 18.916], [5.186, 0.089, 18.68], [3.388, 5.678, 11.16], [3.932, 5.765, 20.161], [0.28, 0.884, 17.668], [5.57, 7.287, 17.876], [0.836, 2.824, 17.793], [5.365, 10.07, 20.554], [6.134, 5.792, 16.448], [2.954, 4.032, 15.884], [5.482, 3.927, 12.769], [4.745, 9.153, 17.257], [3.686, 2.788, 14.734], [6.764, 10.206, 12.565], [3.62, 4.475, 12.766], [3.012, 5.455, 14.559], [1.714, 9.922, 19.031]]}, "structure_after_r2SCAN": {"cell_angstrom": [10.5, 10.5, 30.0], "elements": "Si O Si O O O O Si Si Si O Si Si O O O O O Si O O O Si Si O O Si O O Si Si O Si O O O O O Si O O Si O O O O O Si Si O O O O Si Si O O O O O O Si Si O O O O Si O Si O O O Hf Hf O Hf Hf O Hf Hf O O O O O O O O O Hf Hf Hf O O O O O O O Hf Hf Hf Hf O O O O Hf O O O Hf O O Hf O O O O O Hf O O O O O Hf O O O O Hf O Hf Hf Hf Hf O O O O O Hf Sc O O O Sc O O O O O O Sc Sc Ta Ta O Sc O O Sc O O", "tags": "1111100100001101100111010101011000010011100001010010110000011100101110112221112112112111112221111212111212121111121222121121221211121111121112211111111111111111111111", "positions_angstrom": [[6.363, 7.043, 9.912], [0.034, 7.853, 13.5], [1.095, 3.544, 10.943], [3.645, 1.129, 12.625], [7.181, 0.515, 10.089], [4.228, 0.771, 6.362], [3.615, 0.023, 8.717], [10.441, 6.432, 10.552], [8.544, 1.323, 6.478], [1.654, 8.799, 6.982], [7.317, 7.693, 6.459], [6.32, 3.353, 6.514], [7.764, 6.196, 12.211], [7.931, 4.747, 12.96], [10.498, 6.438, 8.903], [6.461, 6.125, 11.235], [8.938, 6.562, 11.147], [3.289, 8.769, 6.813], [4.272, 9.977, 7.332], [6.784, 8.521, 10.429], [9.035, 0.958, 12.606], [0.736, 10.134, 12.267], [1.027, 1.058, 6.193], [5.16, 3.024, 9.202], [3.034, 5.487, 8.379], [4.537, 2.049, 10.222], [7.544, 6.204, 7.102], [0.812, 7.705, 11.025], [8.376, 9.32, 8.342], [3.729, 0.852, 11.092], [6.742, 3.829, 13.683], [3.107, 3.1, 7.488], [0.102, 6.146, 7.324], [7.594, 2.522, 5.929], [7.888, 10.376, 6.062], [7.625, 7.368, 13.326], [9.104, 5.886, 6.795], [1.35, 9.315, 8.524], [7.743, 0.749, 13.498], [9.803, 0.067, 10.203], [0.395, 4.993, 11.139], [2.081, 4.222, 8.023], [1.308, 1.248, 7.799], [0.946, 4.78, 7.016], [2.177, 1.953, 5.415], [0.113, 2.282, 11.217], [8.712, 1.345, 8.122], [6.331, 9.958, 11.004], [7.343, 9.203, 7.062], [6.665, 4.953, 6.522], [1.794, 4.824, 17.984], [1.139, 9.95, 5.935], [4.743, 10.094, 10.889], [3.945, 5.776, 9.705], [8.544, 0.18, 9.246], [5.803, 9.532, 7.454], [6.145, 2.661, 7.992], [0.892, 7.412, 6.674], [7.179, 6.339, 8.681], [2.534, 8.36, 12.977], [1.487, 3.546, 9.348], [10.276, 0.754, 11.618], [2.012, 0.276, 8.91], [4.918, 3.121, 5.677], [2.323, 3.336, 11.916], [10.025, 1.533, 5.833], [2.21, 0.775, 10.428], [1.033, 8.516, 12.443], [5.072, 4.539, 9.47], [3.613, 2.255, 6.188], [4.82, 7.106, 9.412], [7.624, 7.28, 15.933], [1.79, 9.7, 22.748], [8.796, 8.029, 23.878], [0.057, 5.592, 22.27], [7.107, 6.212, 20.364], [8.873, 2.714, 21.734], [8.227, 8.867, 17.154], [8.805, 4.603, 22.776], [0.036, 6.014, 18.055], [5.318, 7.171, 19.848], [7.047, 6.784, 24.006], [7.911, 10.206, 14.701], [6.714, 1.032, 21.419], [5.294, 1.637, 23.453], [1.796, 2.721, 19.626], [6.926, 5.115, 17.885], [1.096, 3.381, 15.939], [9.97, 8.868, 16.231], [1.752, 0.247, 15.392], [3.537, 0.301, 23.285], [7.038, 0.301, 23.297], [5.293, 8.037, 23.872], [4.52, 0.697, 16.214], [3.516, 3.63, 21.315], [4.321, 5.103, 16.898], [3.802, 8.58, 20.133], [3.548, 9.223, 24.588], [8.809, 7.273, 18.358], [8.797, 1.633, 23.468], [1.181, 9.658, 16.96], [6.435, 8.708, 14.489], [5.182, 1.822, 17.681], [3.557, 5.596, 22.268], [2.885, 8.602, 16.421], [1.796, 1.637, 23.45], [6.624, 8.73, 20.276], [1.785, 7.13, 22.072], [3.292, 4.008, 19.142], [3.797, 1.044, 21.413], [8.904, 2.056, 19.806], [7.08, 2.296, 17.525], [1.726, 2.722, 21.688], [5.307, 4.609, 22.765], [5.177, 2.999, 19.458], [0.036, 0.299, 23.296], [5.287, 7.129, 22.066], [3.546, 6.782, 24.009], [6.531, 4.535, 15.16], [0.042, 9.219, 24.597], [4.584, 9.45, 14.324], [3.431, 0.729, 14.561], [7.036, 9.222, 24.597], [0.094, 6.359, 20.296], [1.806, 4.607, 22.767], [0.047, 6.778, 24.015], [7.152, 3.653, 21.079], [7.062, 5.593, 22.268], [0.032, 3.72, 21.346], [1.22, 7.67, 18.244], [-0.184, 9.025, 20.633], [5.295, 9.702, 22.736], [7.708, 3.549, 18.834], [-0.105, 6.06, 16.132], [10.16, 0.362, 19.563], [8.561, 7.969, 20.2], [5.334, 2.689, 21.649], [1.792, 8.032, 23.877], [3.406, 2.841, 17.449], [9.561, 4.15, 18.277], [0.126, 1.176, 21.47], [8.799, 7.126, 22.07], [8.79, 9.696, 22.751], [1.613, 8.196, 20.09], [3.295, 7.69, 14.633], [6.428, 9.405, 16.47], [7.154, 2.23, 13.839], [5.206, 7.097, 15.046], [9.454, 7.156, 14.894], [8.595, 9.775, 18.921], [5.026, 0.146, 18.679], [3.376, 5.7, 11.161], [3.765, 5.819, 20.168], [0.113, 0.949, 17.676], [5.421, 7.387, 17.872], [0.617, 2.907, 17.782], [5.172, 10.133, 20.566], [6.003, 5.877, 16.445], [2.782, 4.127, 15.888], [5.423, 3.937, 12.803], [4.63, 9.249, 17.212], [3.526, 2.884, 14.731], [6.716, 10.243, 12.574], [3.561, 4.514, 12.796], [2.861, 5.531, 14.541], [1.546, 10.005, 19.068]]}, "run_times": ["melt and quench of 2 cells with the learned potential PET-MAD, 64 runs (166 atoms): 2,144 to 5,477 s each on 4 vCPUs (AMD EPYC, Intel Xeon).", "r²SCAN relaxation, 127 runs (166 atoms): 121 to 1,001 s each on 16 vCPUs (AMD EPYC, Intel Xeon).", "HSE06 single point, 4 runs (166 atoms): 422 to 528 s each on 16 vCPUs (AMD EPYC)."]}